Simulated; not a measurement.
{"fragment": "CpH", "formula": "C5H6", "abbreviations": {"CpH": "cyclopentadiene, C5H6"}, "face": "Mo₃Si(110)", "about": "Part of a network of reactions for the thermal atomic layer deposition of Mo3Si on itself. The slab was cut from the crystal at rev-vdW-DF2's lattice (a = 4.891 Å), and is 6.7 Å thick, with its lowest 44% of atoms held and Si outermost. In rev-vdW-DF2 it had the lowest surface energy of 15 endings of 5 low-index faces that aren't polar, each in its smallest cell, at chemical potentials midway between those of the film's equilibria with its two neighbouring solids. In rev-vdW-DF2's tests of this slab with Cl, CO and an adatom, a finer k-mesh than the energies' moved an energy of adsorption by up to 0.008 eV (0.5%), a wider cell (where the site was the same) by 0.005 eV (0.3%), and more held layers by 0.05 eV (3.1%), where the percentages are of those energies' mean size.", "method": "Plane-wave PAW DFT. rev-vdW-DF2 made the structures and vibrations, from starts that learned potentials proposed, and r²SCAN+rVV10, optB88-vdW and RPBE are single points on those structures. optB88-vdW is close kin to rev-vdW-DF2, so their agreement shows little, and RPBE has no dispersion, so it binds large fragments too weakly. A star marks what is adsorbed. Each fragment is alone in its cell on a clean face, where a film that grows is crowded and rough. Energies are electronic, with no zero-point energy unless they say so. The slab is Mo48Si24, with its lowest 32 atoms held, in a cell of 1.35 nm² by 22.5 Å, with a dipole correction. Its k-mesh is 2×2 shifted for structures and 3×3 shifted for energies, which are extrapolated from a Gaussian smearing of 0.2 eV. Each energy had a search for lower electronic states. rev-vdW-DF2's also tested for a magnet, and the other methods have spin only where it found one. Free molecules and solids were relaxed in rev-vdW-DF2 too, in cells and meshes of their own, and each method has one cutoff for them and the slab. Atoms count as bonded within 1.22 times the sum of their covalent radii plus 0.1 Å, and hollows of different stacking aren't told apart. Wavenumbers are with the slab held still, so by the reduced mass the stretch of a bond to one of its atoms is too low, by up to about half where that atom is much the lighter.", "search": "The learned potential PET-MAD relaxed 112 starts, which were made by docking it at random sites. It then tried 96 changes to the lowest. Another learned potential relaxed 144 more starts. DFT relaxed 5 of the proposed structures.", "known_errors": ["Against 9 binding energies of H, O and small molecules on Ru, Rh and Ir, derived from measurements, the mean absolute error was 0.33 eV (29% of the mean size) in rev-vdW-DF2, 0.49 (43%) in r²SCAN+rVV10, 0.33 (29%) in optB88-vdW and 0.29 (25%) in RPBE. In rev-vdW-DF2, all of them were too strong. RPBE's error is mostly that of NH₃ and two alkanes, which it binds too weakly or not at all. In rev-vdW-DF2, 7 differences between them of over 0.2 eV (0.61 on average) were 25% off, and 100% had the right sign. So rev-vdW-DF2 missed our pass mark (0.2 eV and 25%, with differences under 50% off and 85% right in sign). Trends between faces are barely tested. No measured case had a halogen, a precursor or a large ligand, or was on Mo or a compound.", "A random 75 early fragments were searched again, about three times as hard and from another seed. In rev-vdW-DF2 that found a state over 0.1 eV lower (3% of a mean formation energy) in 6 of them, by at most 0.8 eV. The larger ones among them had had about 50 to 65 starts on PET-MAD, where later ones have 112."], "first_starts_that_became_something_else_on_PET-MAD": {"cyclo[CCHCH2CHCH]* + H*": 2}, "adsorption_energy_eV": {"reaction": "CpH(g) → CpH*", "rev-vdW-DF2": -1.32, "r²SCAN+rVV10": -1.42, "optB88-vdW": -1.23, "RPBE": -0.08, "range": "1.34 eV, 132% of their mean size (0.19 eV without RPBE)", "signs": "agree"}, "formation_energy_eV": {"reaction": "5 CH4(g) → CpH* + 7 H2(g)", "rev-vdW-DF2": 4.68, "r²SCAN+rVV10": 5.35, "optB88-vdW": 4.74, "RPBE": 6.42, "range": "1.74 eV, 33% of their mean size (0.67 eV without RPBE)", "signs": "agree"}, "desorption": {"about": "Whole, by detailed balance with an ideal gas, assuming that every collision sticks with no barrier, on 15 sites a nm². It may react sooner. The adsorbate's atoms vibrate harmonically on a rigid slab, with imaginary modes and those under 50 cm⁻¹ raised to that, which understates the entropy of what is loosely bound.", "°C": [200, 300, 400], "rev-vdW-DF2_zero_point_change_on_adsorbing_eV": 0.01, "free_energy_of_adsorption_at_10_Pa_eV": {"rev-vdW-DF2": [0.07, 0.36, 0.65], "r²SCAN+rVV10": [-0.02, 0.27, 0.55], "optB88-vdW": [0.16, 0.45, 0.74]}, "log10_rate_constant_per_s": {"rev-vdW-DF2": [4.8, 7.1, 8.8], "r²SCAN+rVV10": [3.7, 6.3, 8.1], "optB88-vdW": [5.7, 7.9, 9.5], "range": [2.0, 1.6, 1.4]}, "unbound_at_this_structure_or_too_weakly_bound_for_a_rate_in": ["RPBE"]}, "in_rev-vdW-DF2": {"bonded": "C to 1 Mo and 1 Si; C to 1 Mo (×2); C to 1 Si", "bonds_to_the_slab_Å": {"C1–Si(s)": [2.12], "C1–Mo(s)": [2.48], "C3–Mo(s)": [2.21], "C5–Si(s)": [1.95], "C10–Mo(s)": [2.19]}, "own_bonds_Å": {"C1–C3": 1.52, "C3–C5": 1.54, "C5–C7": 1.54, "C1–C10": 1.49, "C7–C10": 1.52}, "bader_charge_e": -1.38, "bader_charges_e": {"C1": -0.48, "C3": -0.25, "C5": -0.58, "C7": 0.05, "C10": -0.23}, "work_function_eV": {"clean": 4.7, "with_it": 4.25}, "d_band_centre_of_the_bonded_atoms_when_clean_eV": -0.28, "largest_move_of_a_slab_atom_Å": 0.25, "wavenumbers_cm-1": "125 148 186 288 315 430 488 569 673 693 801 847 875 887 897 941 973 993 1001 1035 1124 1130 1169 1197 1241 1266 1419 2866 2900 2929 2981 2994 3004", "poses_and_their_eV_above_it_on_the_structures_mesh": [["C to 1 Mo and 1 Si; C to 1 Mo (×2); C to 1 Si", 0.0], ["C to 1 Si (×2)", 0.08], ["C to 1 Mo (×2); C to 1 Si (×2); H to 1 Mo", 0.45]], "structure_Å": "C1 0.00 0.00 1.56; H2 0.08 -0.91 2.19; C3 1.19 0.95 1.61; H4 1.95 0.67 2.35; C5 0.55 2.33 1.81; H6 1.21 3.04 2.35; C7 -0.82 2.07 2.46; H8 -1.54 2.89 2.33; H9 -0.69 1.90 3.55; C10 -1.25 0.78 1.78; H11 -2.09 0.23 2.23; Mo(s) -1.39 0.61 -0.40; Si(s) 0.30 -1.31 -0.07; Mo(s) 1.85 0.98 -0.49; Si(s) 0.21 3.05 0.04"}, "run_times": ["a search for a fragment's poses with the learned potential PET-MAD (83 atoms): 575 s on 16 vCPUs (AMD EPYC).", "relaxations with a learned potential, and not DFT (83 atoms): 26 s on one shared H100.", "rev-vdW-DF2 relaxation of a slab, 6 runs (72 to 83 atoms): 31 to 185 s each on 16 vCPUs (AMD EPYC).", "rev-vdW-DF2 single point on a slab, with a search for lower electronic states, 4 runs (72 to 83 atoms): 19 to 622 s each on 16 vCPUs (AMD EPYC, Intel Xeon).", "r²SCAN+rVV10 single point on a slab, with a search for lower electronic states, 2 runs (72 to 83 atoms): 95 to 121 s each on 16 vCPUs (AMD EPYC).", "optB88-vdW single point on a slab, with a search for lower electronic states, 2 runs (72 to 83 atoms): 30 to 54 s each on 16 vCPUs (AMD EPYC).", "RPBE single point on a slab, with a search for lower electronic states, 2 runs (72 to 83 atoms): 39 to 61 s each on 16 vCPUs (AMD EPYC, Intel Xeon).", "rev-vdW-DF2 force constants of an adsorbate by finite differences in the DFT code, 2 runs (83 atoms): 575 to 627 s each on 16 vCPUs (AMD EPYC, Intel Xeon)."]}